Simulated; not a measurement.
{"formula": "K2AgCl3F", "space_group": "Immm", "property": "Bader charges", "method": {"name": "r²SCAN+rVV10, with Bader's analysis of the density", "program": "our DFT code", "known_error": "In our tests on over 100 crystals, our DFT code's and VASP's mean charges of an element differed by 0.01 e in the median, and by about 0.3 e at most, in perchlorates, where our DFT code's match a calculation with all the electrons."}, "notes": ["Sites are numbered by element in the order of the structure's list, and are given only where an element's atoms differ by 0.05 e or more.", "A Bader charge is not an oxidation state: in a salt it's usually smaller, and in an alloy it also counts how the atoms share the space.", "Our own script averages the atoms' charges, and gives any maximum of the density on a bond between two like atoms of a non-metal or metalloid to those atoms.", "Electrons between the atoms, as in an electride, count as an atom's unless the density has a maximum there."], "caution": "The crystal's structure or ground state is in some doubt; see the notes after the results.", "values": {"mean_charges_e": {"K": 0.87, "Ag": 0.97, "Cl": -0.67, "F": -0.7}, "charges_of_unlike_sites_e": {"Cl1": -0.56, "Cl2": -0.72}, "mean_basin_volumes_Å3": {"K": 21.0, "Ag": 15.0, "Cl": 32.2, "F": 15.6}}, "structure": {"cell": {"a": 4.332, "b": 4.887, "c": 16.011}, "sites": [["K", "4i", 0, 0, 0.3579], ["Ag", "2a", 0, 0, 0], ["Cl", "2d", 0.5, 0, 0.5], ["Cl", "4i", 0, 0, 0.1646], ["F", "2b", 0, 0.5, 0.5]], "relaxed_in": "r²SCAN+rVV10", "starting_structure": "a calculated one from the Alexandria database"}, "ground_state": {"method": "r²SCAN+rVV10", "program": "our DFT code", "energy_above_hull_meV_per_atom": 39, "magnetic_order": "none"}, "notes_on_the_results": {"notes": ["The remaining notes are on the crystal's structure and ground state.", "By the formula's charges, there are holes on its Ag or its anions, which r²SCAN+rVV10 may spread too far. So the real crystal may have moments or a gap, as most other salts with such holes do in our calculations."]}, "run_times": {"this_property": ["Our DFT code, r²SCAN+rVV10 single point with Bader charges (7 atoms, 576 k-points): 32 s on 4 vCPUs (Intel Xeon)."]}}